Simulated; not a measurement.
{"formula": "CrRh2Pt3", "space_group": "Fddd", "property": "plasma frequency and Fermi velocity", "method": {"name": "r²SCAN", "program": "The DFT code and BoltzTraP2 26.3.1", "known_error": "In our tests on 28 metals, its plasma frequencies missed the measured ones by 13% in the median and were mostly too high, most of all in the magnets Fe and FeSn, at 1.7 and 2.6 times the measured."}, "notes": ["The sums over the Fermi surface are at 300 K, without spin–orbit coupling. The plasma frequency is Drude's, unscreened. All electrons are taken to have one mean free path λ, which isn't calculated. Correlations that make electrons heavier are left out.", "These are the figures of the magnetic order that is given, and can change much with that order.", "The remaining notes are on the crystal's structure and ground state.", "r²SCAN puts the magnetic metals Cr, Fe and Co too low in energy beside many of their compounds, so one that has been made can seem unstable, most of all where that element is among its competing phases.", "r²SCAN can give a metal moments that are too large, or that the real one lacks, and can choose the wrong order."], "caution": "Some of these results are doubtful; see the notes after them.", "structure": {"origin_choice": 2, "cell": {"a": 5.444, "b": 7.751, "c": 16.446}, "sites": [["Cr", "8a", 0.125, 0.125, 0.125], ["Rh", "16g", 0.125, 0.125, 0.4598], ["Pt", "8b", 0.125, 0.125, 0.625], ["Pt", "16g", 0.125, 0.125, 0.2936]], "relaxed_in": "r²SCAN", "starting_structure": "a calculated one from the Alexandria database"}, "values": {"plasma_frequency_eV": 3.71, "rms_fermi_velocity_1e5_m_per_s": 2.57, "resistivity_times_mean_free_path_1e-16_ohm_m2": 10.1, "lowest_plasma_frequency_eV": 3.09, "highest_plasma_frequency_eV": 4.54, "resistivity_times_mean_free_path_along_best_axis_1e-16_ohm_m2": 7.4, "resistivity_times_mean_free_path_along_worst_axis_1e-16_ohm_m2": 12.9}, "ground_state": {"method": "r²SCAN", "program": "dft", "energy_above_hull_meV_per_atom": 34, "magnetic_order": "antiferromagnetic"}, "notes_on_the_results": {"notes": ["The plasma frequency is 4.54 eV along a, 3.34 along c and 3.09 along b, with a root mean square of 3.71. On their own k-mesh, these sums have 1.16 states per eV and atom at the Fermi level.", "The resistivity times λ is 7.40 × 10⁻¹⁶ Ω m² along a, 11.9 along c and 12.9 along b, with a harmonic mean of 10.1.", "A check of the slopes at some points suggests that the interpolation makes the plasma frequency about 4% too low.", "The remaining notes are on the crystal's structure and ground state.", "In its magnetic order, a distortion shifts atoms by up to 0.02 Å, which is averaged out in the structure that is given."]}, "run_times": {"this_property": ["r²SCAN single point with band energies, 77 runs (24 atoms, 270 k-points, spin-polarised): from 75 s (bands at 66 k-points) to 2.6 min (bands at 233 k-points) on 16 vCPUs, summing to 2.7 h.", "BoltzTraP2, band interpolation and Boltzmann transport, 4 runs (24 atoms, 46 bands): from 7 s (66 irreducible k-points) to 16 s (1,262 irreducible k-points) on 4 vCPUs (Intel Xeon), summing to 40 s.", "BoltzTraP2, band interpolation and Boltzmann transport, 2 runs (24 atoms, 46 bands): 44 s (3,474 irreducible k-points) and 4.8 min (9,788 irreducible k-points) on 32 vCPUs (AMD EPYC).", "Together these used 46 vCPU-hours."]}}